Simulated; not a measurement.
{"formula": "CsInCl3", "space_group": "I4/m", "property": "relaxed structure and ground state", "method": {"name": "r²SCAN", "program": "dft", "in_general": "The crystal is relaxed with density functional theory in a plane-wave PAW code, using r²SCAN, a meta-GGA functional, with spin. DFT starts from a learned potential's guess (PET-MAD or PET-OMat) where that lies near the starting structure, and from the starting structure too where the guess goes far. A few collinear magnetic orders are tried wherever a moment survives, and the relaxation keeps the starting symmetry unless such an order lowers it. All this is at 0 K, for perfectly ordered crystals, without zero-point energy, spin–orbit coupling, a Hubbard U or long-range dispersion forces."}, "values": {"volume_Å3_per_atom": 32.38, "density_g_per_cm3": 3.63, "formation_energy_eV_per_atom": -1.736, "cohesive_energy_eV_per_atom": 3.13, "band_gap_eV": 2.26, "least_direct_gap_eV": 2.37, "magnetic_order": "none"}, "structure": {"cell": {"a": 17.081, "c": 11.098}, "sites": [["Cs", "4d", 0, 0.5, 0.25], ["Cs", "16i", 0.1091, 0.2114, 0.2208], ["In", "2a", 0, 0, 0], ["In", "2b", 0, 0, 0.5], ["In", "8h", 0.0926, 0.6938, 0], ["In", "8h", 0.2428, 0.4176, 0], ["Cl", "4e", 0, 0, 0.2721], ["Cl", "8h", 0.0491, 0.8354, 0], ["Cl", "8h", 0.0485, 0.3509, 0], ["Cl", "8h", 0.137, 0.5537, 0], ["Cl", "8h", 0.2343, 0.7396, 0], ["Cl", "8h", 0.3635, 0.5593, 0], ["Cl", "16i", 0.0936, 0.6983, 0.2311]], "relaxed_in": "r²SCAN", "starting_structure": "a calculated one from the Open Quantum Materials Database", "before_relaxation": {"space_group": "I4/m", "cell": {"a": 17.144, "c": 11.125}, "sites": [["Cs", "4d", 0, 0.5, 0.25], ["Cs", "16i", 0.1081, 0.2121, 0.2206], ["In", "2a", 0, 0, 0], ["In", "2b", 0, 0, 0.5], ["In", "8h", 0.0928, 0.6943, 0], ["In", "8h", 0.244, 0.4163, 0], ["Cl", "4e", 0, 0, 0.2711], ["Cl", "8h", 0.0482, 0.8363, 0], ["Cl", "8h", 0.0486, 0.351, 0], ["Cl", "8h", 0.1374, 0.5544, 0], ["Cl", "8h", 0.2351, 0.7421, 0], ["Cl", "8h", 0.3642, 0.5626, 0], ["Cl", "16i", 0.0942, 0.6995, 0.2325]]}}, "notes_on_the_results": {"notes": ["Relaxed CsInCl₃: space group I4/m, 50 atoms in the primitive cell, 32.38 Å³ per atom, 3.63 g/cm³", "Neighbours: Cs1 has 12 Cl (4 at 3.74, 4 at 3.75 and 4 at 3.86 Å) [CsCl₁₂ cuboctahedron]. Cs2 has 11 Cl at 3.46 to 4.15 Å. In1 has 6 Cl (4 at 2.93 and 2 at 3.02 Å) [InCl₆ octahedron]. In2 and In3 have 6 Cl at 2.51 to 2.57 Å [InCl₆ octahedron]. In4 has 7 Cl at 2.94 to 3.51 Å. Cl1, Cl2, Cl4 and Cl7 have 2 In (1 at 2.51 to 2.57 and 1 at 2.93 to 3.09 Å) (160 to 180° apart) and 4 Cs at 3.70 to 4.15 Å. Cl3 and Cl5 have 2 In (1 at 2.53 to 2.54 and 1 at 3.15 to 3.51 Å) and 4 Cs at 3.57 to 3.93 Å. Cl6 has 3 In (1 at 2.54, 1 at 3.18 and 1 at 3.50 Å) and 2 Cs at 3.46 Å.", "Formation energy: −1.736 eV per atom, from bcc Cs (space group Im-3m), tetragonal In (space group I4/mmm) and Cl₂ molecules.", "Magnetism: no moments survive from a start with parallel spins.", "Band gap (r²SCAN): 2.26 eV, indirect, from the zone-boundary point k = (0.5, 0.5, 0) to the zone-boundary point k = (0.5, 0, 0.5). The least direct gap is 2.37 eV, at the zone-boundary point k = (0.5, 0, 0.5). Here k is in the reciprocal axes of the conventional cell."]}, "run_times": {"this_calculation": ["The learned potential PET-MAD, first guess at the structure, which DFT may not use (50 atoms): 18 s on 4 vCPUs (AMD EPYC).", "r²SCAN single point (50 atoms, 2×2×2 k-mesh, spin-polarised): 22 s on 16 vCPUs (AMD EPYC).", "r²SCAN relaxation, 2 runs (50 atoms): 29 s (45 k-points, 2 steps) and 47 s (2×2×2 k-mesh, 7 steps) on 16 vCPUs (AMD EPYC).", "r²SCAN single point with band energies, 2 runs (50 atoms, 2×2×2 k-mesh): 70 s (bands at 38 k-points) and 82 s (bands at 34 k-points) on 16 vCPUs.", "Together these used 68 vCPU-minutes."]}}